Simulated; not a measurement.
{"material": "amorphous SiO₂/largely crystalline HfO₂ with an oxide layer of 50% Al and 50% Mg", "family": "dipole layers between amorphous silica and largely crystalline hafnia", "design": {"dopant": "Al", "codopant": "Mg", "share": 50}, "added_cations_1e14_per_cm2": {"Al": 3.63, "Mg": 3.63}, "method": "Learned potentials made this structure. NEP89 quenched the two films, and PET-MAD relaxed them, and then, with every mass set to 25 u, melted the middle of the stack at 5000 K, held it at 3200 K for 4.5 ps, cooled it to 1400 K in 9 ps and then to 100 K, and relaxed it. r²SCAN at 500 eV (PAW, Γ point, dipole correction) then relaxed it for up to 12 steps, towards 0.12 eV/Å. Atoms tagged 0 stayed where the potentials put them, and those tagged 2 moved as one body. The undoped stacks' and crystalline oxides' values were calculated beforehand in the DFT code, with the same PAW files. A threshold shift is the vacuum step of a blank, which is the same stack with a layer of HfO₂, less this stack's.", "check_against_measurements": "This method missed its check: for six elements, differences between mean shifts were 0.32 V off, where 0.25 was allowed and predicting no change gives 0.44. That supports a large change's direction, and not its size. The other quantities are unchecked. Measured with Al alone, in other stacks: +40 mV for each 10¹⁴/cm² (Suarez-Segovia et al., IEEE Electron Device Letters), and +0.12 V for 0.56 nm of its oxide (Zheng et al., IEEE Transactions on Electron Devices, 2022).", "limits": "There is no silicon channel, gate metal or fixed charge, and the layer was put at the interface by hand. The potentials have no explicit long-range electrostatics. PET-MAD's energies favour large dipoles more than r²SCAN's do, so it probably exaggerates differences between layers. The slab's free faces can set its gap. The melt's height is fixed by an assumed volume for each oxide, which the added thickness mostly repeats.", "note": "This is one small glass. Its step scatters from glass to glass by 0.6 to 1.2 V, depending on the layer, so only the mean of many is a prediction. A state's shares are as the DFT code divides it among the atoms, and another division would give other shares.", "zero_of_the_shifts": "The blank only adds HfO₂ to HfO₂, which should shift nothing, yet its vacuum step lies 0.26 ± 0.05 V from that of the stack with no layer, for an unknown cause. So the zero of these shifts is unsure by about that much, and those from the blank were mostly more negative than the measured ones.", "threshold_shift_of_all_cells_V": {"mean": -0.264, "standard_error": 0.083, "cells": 128, "mean_from_the_stack_with_no_layer": 0.0}, "r2SCAN": {"vacuum_step_hafnia_less_silica_eV": -0.947, "slab_gap_eV": 4.34, "highest_filled_state_shares": {"O": 0.96, "Si": 0.0, "Hf": 0.03, "Mg": 0.0, "Al": 0.0}, "lowest_empty_state_shares": {"O": 0.42, "Si": 0.0, "Hf": 0.58, "Mg": 0.0, "Al": 0.0}, "threshold_shift_V": -1.439, "largest_force_left_eV_per_angstrom": 0.117, "dopants": {"Al": {"effective_coordination_number": 3.96, "oxygen_bond_angstrom": 1.766, "share_of_its_oxygens_on_Si": 0.62, "share_of_its_oxygens_on_Hf": 0.38}, "Mg": {"effective_coordination_number": 4.23, "oxygen_bond_angstrom": 2.034, "share_of_its_oxygens_on_Si": 0.56, "share_of_its_oxygens_on_Hf": 0.44}}, "Si_O_Si_bridges": 41, "oxygens_on_one_Si": 14, "O_O_bonds": 0}, "structure_from_the_learned_potentials": {"cell_angstrom": [10.5, 10.5, 28.0], "elements": "O Si Si Si O O O Si O O O Si Si O Si O Si Si Si O Si O O Si O O O Si Si O O O O O Si O O Si O O Si O O O O Si O O Si O O O O Si O Si O O O Si Si O O Si O O O O O O O O Hf O O Hf O O O O Hf O O Hf Hf O Hf O O O Hf O Hf O O O O O Hf O Hf O O O Hf O O Hf O O Hf Hf O O Hf O O O O Hf Hf O O O O Hf O Hf O O Hf O O O Hf O O O Hf O Hf O O Hf Mg Mg Al Al O O O O Mg O Al O Mg Al O O O O", "tags": "111000111110010001101110010110011100010110000011001010110000011100100001212122111212211222111112212121112212111121222211221111222212112222221121111111111111111111", "positions_angstrom": [[2.242, 4.992, 11.286], [3.831, 4.587, 11.233], [6.55, 7.174, 9.002], [1.159, 3.825, 5.834], [6.919, 7.622, 5.85], [6.469, 1.469, 6.071], [9.634, 4.428, 9.779], [7.983, 4.424, 10.094], [9.327, 10.039, 12.36], [7.661, 0.949, 11.04], [6.996, 10.313, 13.756], [8.874, 3.632, 6.16], [10.361, 4.846, 8.335], [3.99, 9.483, 11.189], [3.841, 4.795, 5.638], [1.033, 4.197, 7.421], [7.846, 0.888, 6.749], [7.062, 1.388, 9.626], [4.771, 9.723, 9.731], [4.77, 3.497, 5.239], [8.334, 9.418, 13.508], [10.05, 0.86, 10.122], [2.082, 9.479, 13.099], [8.081, 8.376, 6.734], [1.217, 0.791, 8.071], [7.285, 5.876, 9.648], [1.856, 8.238, 7.252], [2.096, 4.296, 15.005], [0.581, 10.432, 9.313], [8.982, 2.022, 6.453], [10.392, 9.069, 8.704], [4.247, 3.521, 12.431], [3.842, 10.075, 16.78], [4.67, 5.199, 18.638], [2.26, 1.358, 6.968], [3.602, 4.779, 7.237], [3.718, 9.927, 8.461], [9.214, 0.907, 11.522], [2.317, 4.683, 5.046], [7.325, 3.01, 9.542], [1.46, 5.825, 12.467], [7.567, 8.204, 8.293], [1.594, 2.268, 5.819], [10.159, 4.002, 5.208], [4.715, 6.122, 5.316], [6.066, 3.047, 6.122], [4.875, 5.771, 11.631], [5.584, 0.632, 9.687], [0.318, 7.854, 7.727], [0.245, 6.421, 8.501], [1.644, 9.983, 10.448], [8.157, 9.908, 6.192], [1.181, 4.623, 16.339], [4.162, 3.597, 8.18], [9.552, 2.217, 12.381], [2.606, 8.173, 13.956], [7.372, 3.883, 5.598], [3.384, 2.216, 7.78], [7.768, 0.681, 8.334], [3.17, 9.232, 7.085], [5.41, 7.195, 6.326], [4.085, 3.963, 9.744], [8.071, 7.833, 13.163], [2.567, 10.219, 11.751], [5.585, 6.609, 7.841], [2.811, 0.039, 6.192], [5.615, 8.262, 9.879], [9.612, 7.793, 6.606], [8.996, 4.578, 7.482], [4.389, 8.449, 6.394], [5.712, 3.369, 7.694], [4.236, 8.322, 14.05], [4.296, 0.019, 22.526], [3.461, 5.143, 14.98], [5.769, 0.02, 21.141], [3.469, 10.099, 18.82], [3.004, 8.776, 22.898], [8.289, 7.018, 20.946], [7.136, 5.42, 19.378], [6.205, 5.334, 14.818], [3.577, 3.594, 18.954], [8.292, 3.519, 20.948], [9.085, 10.163, 17.665], [4.296, 3.519, 22.528], [6.88, 5.272, 21.432], [9.591, 2.182, 18.623], [4.898, 5.078, 16.362], [5.764, 7.02, 21.138], [0.197, 1.769, 22.949], [0.197, 8.77, 22.951], [3.368, 1.5, 16.339], [7.283, 8.359, 19.235], [7.924, 3.548, 18.623], [7.646, 4.364, 11.679], [1.909, 4.732, 19.071], [3.043, 0.02, 20.94], [5.444, 8.768, 22.954], [9.152, 3.924, 16.915], [9.548, 3.519, 22.529], [0.011, 6.473, 12.277], [1.63, 5.274, 21.427], [3.655, 3.442, 16.916], [4.618, 1.439, 14.568], [6.842, 1.301, 16.296], [1.634, 1.771, 21.425], [0.512, 7.022, 21.136], [4.041, 1.534, 18.454], [6.884, 1.769, 21.434], [1.577, 9.505, 19.001], [1.551, 2.029, 19.285], [7.193, 0.27, 17.844], [8.82, 6.746, 18.994], [5.768, 3.52, 21.141], [7.674, 6.649, 17.238], [1.633, 8.772, 21.424], [0.517, 0.021, 21.135], [0.195, 5.271, 22.951], [5.442, 5.271, 22.954], [4.649, 8.633, 19.172], [8.0, 5.101, 15.784], [9.546, 7.02, 22.528], [8.294, 0.013, 20.948], [4.918, 7.024, 16.834], [2.843, 1.238, 12.097], [6.994, 2.782, 13.767], [0.356, 0.552, 18.383], [3.041, 3.522, 20.944], [9.551, 0.017, 22.528], [8.255, 5.272, 22.902], [8.257, 1.772, 22.903], [8.682, 8.432, 16.452], [3.001, 5.276, 22.898], [10.115, 7.587, 17.723], [9.696, 4.949, 19.111], [6.882, 8.77, 21.432], [3.037, 7.029, 20.942], [0.516, 3.522, 21.136], [3.005, 1.772, 22.897], [4.293, 7.022, 22.527], [5.445, 1.769, 22.954], [5.726, 7.059, 18.661], [1.25, 4.832, 13.733], [8.255, 8.769, 22.904], [0.435, 3.711, 18.132], [0.69, 6.655, 16.261], [4.535, 7.618, 12.152], [3.531, 2.194, 13.344], [8.428, 3.381, 12.948], [8.806, 4.822, 13.896], [6.635, 4.1, 17.081], [1.781, 7.797, 15.234], [2.417, 2.7, 14.685], [5.956, 4.52, 13.0], [2.564, 7.016, 12.741], [9.243, 6.54, 13.476], [9.392, 6.736, 15.3], [4.983, 8.723, 15.823], [6.458, 1.301, 14.554], [1.433, 1.171, 16.861], [6.766, 9.14, 16.665], [9.191, 9.446, 14.891], [6.936, 1.838, 19.201]]}, "structure_after_r2SCAN": {"cell_angstrom": [10.5, 10.5, 28.0], "elements": "O Si Si Si O O O Si O O O Si Si O Si O Si Si Si O Si O O Si O O O Si Si O O O O O Si O O Si O O Si O O O O Si O O Si O O O O Si O Si O O O Si Si O O Si O O O O O O O O Hf O O Hf O O O O Hf O O Hf Hf O Hf O O O Hf O Hf O O O O O Hf O Hf O O O Hf O O Hf O O Hf Hf O O Hf O O O O Hf Hf O O O O Hf O Hf O O Hf O O O Hf O O O Hf O Hf O O Hf Mg Mg Al Al O O O O Mg O Al O Mg Al O O O O", "tags": "111000111110010001101110010110011100010110000011001010110000011100100001212122111212211222111112212121112212111121222211221111222212112222221121111111111111111111", "positions_angstrom": [[2.47, 5.071, 11.235], [4.041, 4.632, 11.19], [6.563, 7.164, 8.996], [1.159, 3.825, 5.834], [6.919, 7.622, 5.85], [6.469, 1.469, 6.071], [9.676, 4.414, 9.774], [8.026, 4.433, 10.062], [9.481, 10.033, 12.163], [7.705, 1.0, 11.03], [7.266, 10.3, 13.67], [8.874, 3.632, 6.16], [10.361, 4.846, 8.335], [4.029, 9.543, 11.131], [3.841, 4.795, 5.638], [1.033, 4.197, 7.421], [7.846, 0.888, 6.749], [7.089, 1.416, 9.616], [4.801, 9.758, 9.696], [4.77, 3.497, 5.239], [8.594, 9.407, 13.384], [10.039, 0.927, 9.989], [2.29, 9.608, 13.121], [8.081, 8.376, 6.734], [1.217, 0.791, 8.071], [7.331, 5.876, 9.607], [1.856, 8.238, 7.252], [2.54, 4.367, 14.88], [0.588, 10.434, 9.3], [8.982, 2.022, 6.453], [10.392, 9.069, 8.704], [4.495, 3.542, 12.335], [4.294, 10.08, 16.593], [5.212, 5.213, 18.483], [2.26, 1.358, 6.968], [3.602, 4.779, 7.237], [3.718, 9.927, 8.461], [9.287, 0.939, 11.424], [2.317, 4.683, 5.046], [7.352, 3.034, 9.512], [1.742, 5.954, 12.397], [7.567, 8.204, 8.293], [1.594, 2.268, 5.819], [10.159, 4.002, 5.208], [4.715, 6.122, 5.316], [6.066, 3.047, 6.122], [5.086, 5.816, 11.546], [5.613, 0.66, 9.666], [0.318, 7.854, 7.727], [0.245, 6.421, 8.501], [1.629, 10.029, 10.476], [8.157, 9.908, 6.192], [1.702, 4.712, 16.25], [4.162, 3.597, 8.18], [9.702, 2.222, 12.278], [2.936, 8.291, 13.864], [7.372, 3.883, 5.598], [3.384, 2.216, 7.78], [7.768, 0.681, 8.334], [3.17, 9.232, 7.085], [5.41, 7.195, 6.326], [4.191, 3.956, 9.726], [8.318, 7.824, 13.062], [2.639, 10.302, 11.708], [5.585, 6.609, 7.841], [2.811, 0.039, 6.192], [5.636, 8.271, 9.882], [9.612, 7.793, 6.606], [8.996, 4.578, 7.482], [4.389, 8.449, 6.394], [5.712, 3.369, 7.694], [4.566, 8.42, 13.87], [4.888, 0.015, 22.35], [3.966, 5.114, 14.778], [6.36, 0.016, 20.965], [3.963, 10.11, 18.633], [3.596, 8.772, 22.722], [8.881, 7.014, 20.77], [7.693, 5.426, 19.205], [6.652, 5.415, 14.714], [4.149, 3.587, 18.795], [8.884, 3.515, 20.772], [9.478, 10.252, 17.48], [4.888, 3.516, 22.352], [7.472, 5.268, 21.256], [10.158, 2.224, 18.488], [5.361, 5.089, 16.232], [6.356, 7.016, 20.963], [0.789, 1.765, 22.773], [0.789, 8.767, 22.775], [3.806, 1.502, 16.192], [7.847, 8.372, 19.072], [8.47, 3.557, 18.463], [7.757, 4.388, 11.65], [2.48, 4.73, 18.942], [3.635, 0.016, 20.764], [6.036, 8.764, 22.778], [9.658, 3.965, 16.768], [10.14, 3.515, 22.353], [0.287, 6.549, 12.148], [2.222, 5.27, 21.251], [4.106, 3.454, 16.768], [4.906, 1.422, 14.364], [7.072, 1.256, 16.177], [2.226, 1.767, 21.249], [1.104, 7.019, 20.96], [4.601, 1.519, 18.256], [7.476, 1.766, 21.258], [2.085, 9.502, 18.85], [2.117, 2.0, 19.112], [7.544, 0.234, 17.709], [9.351, 6.764, 18.822], [6.36, 3.516, 20.966], [8.155, 6.675, 17.094], [2.224, 8.768, 21.248], [1.109, 0.017, 20.959], [0.787, 5.267, 22.775], [6.034, 5.267, 22.778], [5.256, 8.734, 18.956], [8.452, 5.116, 15.665], [10.138, 7.016, 22.352], [8.886, 0.01, 20.772], [5.36, 7.032, 16.684], [2.976, 1.33, 11.966], [7.246, 2.822, 13.73], [0.819, 0.545, 18.24], [3.633, 3.518, 20.768], [10.143, 0.013, 22.352], [8.847, 5.268, 22.726], [8.849, 1.768, 22.727], [9.118, 8.485, 16.294], [3.593, 5.272, 22.722], [10.585, 7.672, 17.547], [10.26, 4.986, 18.943], [7.474, 8.766, 21.256], [3.629, 7.025, 20.766], [1.108, 3.518, 20.96], [3.597, 1.769, 22.721], [4.885, 7.018, 22.351], [6.037, 1.766, 22.778], [6.262, 7.088, 18.47], [1.62, 5.015, 13.712], [8.847, 8.765, 22.728], [0.989, 3.738, 18.006], [1.107, 6.686, 16.116], [4.773, 7.696, 11.986], [3.777, 2.201, 13.207], [8.636, 3.422, 12.865], [9.181, 4.835, 13.748], [7.117, 4.105, 16.928], [2.23, 7.86, 15.189], [2.745, 2.761, 14.568], [6.149, 4.58, 12.98], [2.818, 7.174, 12.611], [9.534, 6.571, 13.346], [9.808, 6.772, 15.135], [5.404, 8.711, 15.632], [6.738, 1.299, 14.433], [1.889, 1.133, 16.712], [7.191, 9.093, 16.516], [9.552, 9.471, 14.69], [7.495, 1.848, 19.029]]}, "run_times": ["melt and quench of 2 cells with the learned potential PET-MAD, 64 runs (162 atoms): 2,383 to 5,736 s each on 4 vCPUs (AMD EPYC, Intel Xeon).", "r²SCAN relaxation, 128 runs (162 atoms): 90 to 1,083 s each on 16 vCPUs (AMD EPYC, Intel Xeon).", "HSE06 single point, 4 runs (162 atoms): 473 to 665 s each on 16 vCPUs (AMD EPYC, Intel Xeon)."]}